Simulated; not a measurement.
{"material": "amorphous Al₅₄B₂₆Si₂₀ oxynitride with 5% N", "family": "silicate glasses and oxynitrides", "design": {"base": "Al", "second": "Si", "second_percent": 20, "third": "B", "third_percent": 26, "fourth": null, "fourth_percent": 0, "nitrogen": 5}, "nominal_atomic_percent": {"Al": 21.09, "B": 10.15, "N": 3.05, "O": 57.9, "Si": 7.81}, "method": "One cell of this glass, which learned potentials quenched from the melt and DFT then relaxed. One cell's values scatter about the glass's. Springs kept the hot anions from pairing. So fast a quench leaves more disorder than a real glass has, and the composition may really crystallise or unmix. VASP then calculated the cells in r²SCAN+rVV10 at one k-point, without spin. A cell counts as relaxed if no force is over 0.15 eV/Å. A learned potential proposes how the ions follow a strain or a field, and directions in which it slides are pinned. That can leave one cell's modulus a fifth too high. The moduli are Voigt's averages, an upper bound. Neighbours are counted within 1.32 times the cation's usual distance to its three nearest anions, and their means are over the cations. The mean bond length averages each kind of bond's median. The formation energy is from the elements' crystals and molecules, whose runs had their own cutoff and k-meshes, with no correction. The electrons' responses are plain r²SCAN's. The spectrum is of independent electrons on a finer mesh, with the empty bands raised by HSE06's shift. Tauc's line is fitted where α is 30,000 to 200,000 per cm, and no gap is given where it ends well below the cells' lowest transitions. The index is at 633 nm, from ε∞ in a finite field, with that spectrum's dispersion.", "check_against_measurements": {"summary": "Against measurements on dense films and bulk glasses of oxides and oxynitrides, this method's mean error, and its root-mean-square error in a change, were: density 1% low and 5% (45 cases); Young's modulus 18% low and 21% (29 cases); index 1% high and 3% (34 cases); dielectric constant κ 3% low and 37% (76 cases); Tauc gap 13% low and 23% (31 cases, and 1 with no value). Over amorphous materials of all sorts, they were 1% high and 2% for 50 bond lengths, and 1% high and 13% for 53 coordination numbers. No formation energy or thermal conductivity was compared.", "properties": {"density": {"bar": "met", "least_change_taken_as_resolved": "12%"}, "Young's modulus": {"bar": "missed, with an error in a change of 21% (23% among films), against a bar of 11% and 64% for predicting no change", "least_change_taken_as_resolved": "26%"}, "refractive index": {"bar": "missed, with an error in a change of 4.1% among films, against a bar of 3.5% and 19% for predicting no change", "least_change_taken_as_resolved": "7%"}, "dielectric constant κ": {"bar": "missed, with an error in a change of 37% (45% among films), against a bar of 15% and 90% for predicting no change", "least_change_taken_as_resolved": "57%"}, "Tauc gap": {"bar": "missed, with an error in a change of 23%, against a bar of 9% and 39% for predicting no change", "least_change_taken_as_resolved": "26%"}, "mean bond length": {"bar": "missed, with an error in a change of 2.7% among films, against a bar of 2% and 22% for predicting no change", "least_change_taken_as_resolved": "4%"}, "mean coordination number": {"bar": "missed, with an error in a change of 13% (15% among films), against a bar of 10% and 69% for predicting no change", "least_change_taken_as_resolved": "17%"}}}, "atoms_in_the_cell": {"Al": 21, "B": 10, "N": 3, "O": 58, "Si": 8}, "density_g_per_cm3": 2.668, "youngs_modulus_gpa": 95.877, "mean_coordination": 3.949, "mean_bond_length_angstrom": 1.677, "formation_energy_ev_per_atom": -2.867, "bulk_modulus_gpa": 65.835, "shear_modulus_gpa": 38.129, "failures": [], "structure_from_the_learned_potential": {"cubic_cell_side_angstrom": 10.539, "positions_angstrom": {"Al": [[1.303, 7.841, 7.303], [9.573, 8.344, 1.125], [7.704, 8.416, 3.847], [8.585, 2.762, 7.201], [2.687, 10.299, 8.443], [6.732, 5.643, 7.356], [5.131, 3.859, 5.459], [0.252, 9.208, 5.064], [7.836, 10.464, 8.448], [2.683, 3.084, 4.558], [0.253, 0.406, 7.736], [10.368, 1.818, 5.145], [4.641, 2.577, 10.528], [1.352, 2.864, 7.461], [9.95, 0.625, 0.148], [3.21, 5.835, 3.386], [7.022, 5.329, 4.134], [9.01, 0.294, 2.994], [9.397, 6.423, 9.21], [0.878, 2.227, 2.199], [6.492, 2.518, 2.659]], "B": [[6.768, 4.454, 0.304], [4.922, 0.948, 1.726], [3.33, 5.149, 0.54], [9.148, 6.324, 2.77], [0.533, 5.092, 2.27], [7.573, 1.594, 4.814], [1.304, 9.058, 2.309], [5.245, 0.256, 8.72], [5.753, 9.144, 1.885], [4.215, 6.975, 7.407]], "N": [[2.831, 6.857, 7.802], [8.609, 2.258, 5.474], [3.989, 5.707, 1.722]], "O": [[9.333, 4.828, 9.994], [0.748, 8.676, 1.129], [9.537, 0.147, 9.057], [7.72, 7.493, 5.317], [1.183, 9.426, 8.077], [7.714, 1.458, 3.354], [5.106, 10.192, 1.337], [0.175, 0.257, 5.937], [6.516, 9.317, 3.002], [5.857, 1.969, 1.147], [3.653, 1.403, 1.049], [6.208, 3.711, 3.863], [1.984, 8.667, 5.767], [4.486, 7.811, 6.322], [4.313, 10.295, 7.901], [1.844, 1.287, 8.074], [6.217, 3.641, 9.86], [5.268, 3.382, 7.167], [8.972, 9.637, 4.253], [8.287, 6.634, 7.697], [9.302, 2.204, 0.318], [1.063, 1.091, 0.794], [0.044, 3.829, 1.716], [3.632, 4.597, 4.686], [6.325, 5.236, 5.713], [8.179, 9.335, 7.202], [2.319, 5.826, 10.393], [1.568, 5.2, 3.05], [0.719, 8.76, 3.471], [7.448, 1.691, 8.075], [6.396, 1.057, 5.322], [5.108, 1.698, 9.042], [6.217, 6.441, 3.102], [3.633, 3.925, 0.06], [2.802, 9.975, 10.11], [8.985, 7.727, 10.207], [9.133, 10.158, 1.365], [10.205, 2.331, 7.645], [3.439, 7.464, 3.94], [4.071, 2.162, 5.246], [6.328, 10.165, 9.192], [10.198, 7.943, 6.273], [4.159, 9.963, 4.867], [5.573, 7.996, 1.185], [2.29, 2.551, 3.012], [8.651, 7.592, 2.543], [1.857, 4.277, 8.222], [7.688, 3.905, 1.264], [5.278, 6.328, 7.995], [10.213, 6.102, 1.923], [5.066, 1.293, 3.132], [2.395, 9.93, 2.273], [1.27, 2.848, 5.631], [8.704, 5.407, 3.632], [10.366, 1.408, 3.361], [7.547, 4.068, 7.832], [6.363, 5.699, 0.468], [0.492, 6.553, 8.508]], "Si": [[8.569, 7.906, 6.627], [9.238, 3.752, 0.61], [2.527, 0.204, 0.888], [3.52, 8.456, 5.192], [6.258, 2.879, 8.32], [5.491, 6.467, 1.656], [4.876, 0.839, 4.701], [1.982, 5.777, 8.788]]}}, "structure_relaxed_by_dft": {"cubic_cell_side_angstrom": 10.518, "positions_angstrom": {"Al": [[1.29, 7.819, 7.296], [9.548, 8.34, 1.11], [7.687, 8.397, 3.831], [8.576, 2.753, 7.184], [2.675, 10.258, 8.43], [6.715, 5.621, 7.353], [5.126, 3.857, 5.436], [0.246, 9.183, 5.056], [7.816, 10.425, 8.435], [2.678, 3.09, 4.549], [0.249, 0.404, 7.721], [10.361, 1.812, 5.126], [4.625, 2.563, 10.494], [1.354, 2.849, 7.456], [9.924, 0.621, 0.139], [3.19, 5.842, 3.398], [7.018, 5.328, 4.133], [8.986, 0.289, 2.988], [9.362, 6.412, 9.193], [0.883, 2.213, 2.194], [6.533, 2.56, 2.601]], "B": [[6.748, 4.431, 0.299], [4.911, 0.959, 1.727], [3.323, 5.155, 0.558], [9.138, 6.316, 2.753], [0.536, 5.08, 2.263], [7.572, 1.616, 4.791], [1.307, 9.021, 2.311], [5.23, 0.236, 8.698], [5.749, 9.137, 1.872], [4.209, 6.966, 7.411]], "N": [[2.823, 6.842, 7.804], [8.608, 2.273, 5.451], [3.967, 5.733, 1.734]], "O": [[9.262, 4.829, 9.997], [0.744, 8.652, 1.126], [9.512, 0.137, 9.035], [7.707, 7.462, 5.292], [1.163, 9.399, 8.076], [7.713, 1.473, 3.324], [5.074, 10.176, 1.335], [0.172, 0.252, 5.924], [6.513, 9.316, 2.989], [5.85, 1.96, 1.125], [3.631, 1.414, 1.035], [6.203, 3.715, 3.843], [1.981, 8.655, 5.772], [4.484, 7.81, 6.329], [4.299, 10.257, 7.873], [1.848, 1.274, 8.067], [6.224, 3.621, 9.825], [5.254, 3.379, 7.145], [8.959, 9.613, 4.25], [8.265, 6.612, 7.682], [9.271, 2.196, 0.3], [1.054, 1.082, 0.784], [0.043, 3.809, 1.71], [3.625, 4.602, 4.682], [6.318, 5.229, 5.707], [8.147, 9.307, 7.18], [2.283, 5.805, 10.398], [1.554, 5.194, 3.07], [0.727, 8.714, 3.476], [7.433, 1.667, 8.036], [6.397, 1.068, 5.299], [5.091, 1.688, 9.01], [6.221, 6.447, 3.102], [3.669, 3.944, 0.072], [2.809, 9.932, 10.094], [8.951, 7.733, 10.169], [9.111, 10.14, 1.36], [10.188, 2.315, 7.639], [3.442, 7.465, 3.942], [4.067, 2.173, 5.232], [6.311, 10.132, 9.189], [10.174, 7.92, 6.262], [4.151, 9.959, 4.858], [5.588, 7.986, 1.168], [2.293, 2.553, 3.004], [8.644, 7.589, 2.529], [1.845, 4.26, 8.227], [7.651, 3.86, 1.296], [5.27, 6.312, 7.998], [10.198, 6.087, 1.896], [5.061, 1.313, 3.118], [2.391, 9.913, 2.278], [1.273, 2.84, 5.626], [8.698, 5.4, 3.621], [10.355, 1.388, 3.349], [7.541, 4.053, 7.81], [6.344, 5.669, 0.483], [0.478, 6.531, 8.496]], "Si": [[8.546, 7.878, 6.609], [9.208, 3.735, 0.622], [2.524, 0.197, 0.885], [3.519, 8.457, 5.195], [6.247, 2.859, 8.293], [5.478, 6.466, 1.66], [4.877, 0.852, 4.681], [1.971, 5.764, 8.787]]}}, "run_times": ["melt and quench on the learned potential PET-MAD-S 1.6 (with VASP's single points, to correct its pressure), 6 runs (97 to 100 atoms): 4,917 to 8,740 s each on 4 vCPUs (AMD EPYC, Intel Xeon).", "r²SCAN+rVV10 relaxation in VASP, 6 runs (97 to 100 atoms): 193 to 576 s each on 16 vCPUs (AMD EPYC, Intel Xeon).", "r²SCAN response to a field in VASP, 4 runs (97 to 100 atoms): 395 to 1,052 s each on 16 vCPUs (AMD EPYC, Intel Xeon).", "r²SCAN+rVV10 force constants in VASP, 4 runs (97 to 100 atoms): 338 to 658 s each on 16 vCPUs (AMD EPYC, Intel Xeon).", "r²SCAN+rVV10 elastic constants in VASP, 6 runs (97 to 100 atoms): 496 to 932 s each on 16 vCPUs (AMD EPYC, Intel Xeon).", "HSE06 levels in VASP, 4 runs (97 to 100 atoms): 110 to 151 s each on 16 vCPUs (AMD EPYC, Intel Xeon).", "r²SCAN optical spectrum in VASP, 4 runs (97 to 100 atoms): 347 to 833 s each on 16 vCPUs (AMD EPYC, Intel Xeon)."]}